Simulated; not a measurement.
{"subject": "Diffusion of Mg in place of Ni, with one Ni vacancy, along the Σ3 (112)[1-10] symmetric tilt boundary of NiAl (CsCl type)", "series": ["Vacancies, alone or with a guest, diffusing along the Σ3 (112)[1-10] symmetric tilt boundary of NiAl (CsCl type), in which the moving element changes", "Diffusion of Mg in place of Ni, with one Ni vacancy, along grain boundaries of NiAl (CsCl type), in which the boundary changes"], "method": "Plane-wave PAW r²SCAN, at a cutoff of 480 eV, with no spin–orbit coupling, zero-point energy, tunnelling or entropy. The periodic cell has 176 sites and one defect, 9.5 Å from its images. Its size is fixed, as are the atoms at its second boundary, 13.0 Å away. The perfect crystal's cell has 128 sites, and meshes that are about as dense. A learned potential proposed the defect's forms and the hops between them, some of several atoms at once, within about 4.5 Å of the boundary. An optimiser of ours then relaxed on r²SCAN's forces the forms that might be lowest, and the forms and saddles of the lowest routes, aiming at 0.03 eV/Å, on 5 k-points and with a Gaussian smearing of 0.25 eV. Those runs had no spin. It passed by those of the host's hops that the potential, corrected by the case's DFT results, put about 0.3 eV or more under their route's top. Hops in which atoms pass from site to site in a ring round the cell, or that take an antisite about half its width from the rest of the defect, were left out. Each relaxed hop was traced from end to end, in steps that move no atom by more than about 1 Å, so a short one may have no points but its ends and its top. No frequencies were calculated. Each energy is a single point on 29 k-points, with a search for lower electronic states, extrapolated from a smearing of 0.15 eV. There the program solves a few k-points and interpolates to the rest, and the search's trials take a coarser mesh. The other methods are such single points on r²SCAN's deciding structures, on 29 k-points, scaled to their own volume of NiAl: PBEsol (360 eV, lengths × 0.9993) and RPBE (360 eV, lengths × 1.0186). Lengths, charges and moments are r²SCAN's. A route is a chain of hops that carries Mg on without end, at least partly along the named direction, and its migration barrier is its highest point over that defect's lowest form. A guest and its vacancy or extra atom travel together, within about half the cell's width, so routes on which they part are left out. Of the host's atoms only Ni was sent from site to site, so forms and routes with antisites weren't sought, though any that turned up count. They could raise or lower the barrier. Each migration barrier counts from the lowest state in its own cell, so where the boundary binds the mover it can have a higher one than the crystal and still carry more.", "known_errors": "In random cases without a gap, a second search, twice as hard and on another potential, changed the easiest direction's value by 0.03 eV on average (2% of the mean value), and by over 0.1 eV in 4 of 32, and the other direction's by 0.02 eV on average (1% of the mean value), and by over 0.1 eV in 3 of 32. In tests, mostly of metals' grain boundaries, a new search in a cell of about twice the area changed the easiest direction's value by 0.15 eV on average (8% of the mean value), and by over 0.1 eV in 7 of 12, and the other direction's by 0.13 eV on average (6% of the mean value), and by over 0.1 eV in 3 of 11. One ordered boundary or interface at 0 K isn't a real one, which is more disordered and has many routes. ", "lab_check": "Too few measurements could be compared to pass or fail our migration barriers in conducting compounds. The mean error of r²SCAN was 1.56 eV for 3 loosely measured activation energies of guests in films of TiN (205% of their size, with all of ours too high). Such measurements disagree widely, and a film may have open gaps between its grains.", "clean_boundary": {"method": "r²SCAN", "crystal": "CsCl type", "sigma": 3, "disorientation_deg": 60.0, "energy_J_m2": 0.427, "excess_volume_A": 0.12, "roomiest_hole_radius_A": 1.81, "roomiest_hole_radius_in_the_bulk_A": 1.6, "repeat_in_coincidence_cells": 1, "found_by": "A search of 1,011 trials on interatomic potentials, ranked by the learned PET-MAD, varied the grains' slide, the boundary's number of atoms and its repeat, at the crystal's composition. r²SCAN relaxed the lowest candidates, and this is the lowest of those that ended soundly, or the simplest that ties with it."}, "doubts": ["Some of these results are doubtful; see the notes after them."], "in_the_perfect_crystal": [{"defect": "Mg in place of Ni, with one Ni vacancy", "searched": {"PET-MAD": {"starts": 20, "forms": 4, "paths": 14}, "r²SCAN": {"forms": 3, "paths": 2}}, "forms": [{"form": "A", "Mg": {"neighbours_A": {"Al": [2.61, 2.61, 2.62, 2.62, 2.62, 2.62, 2.63, 2.63], "Ni": [2.82, 2.82, 2.83, 2.83, 2.84, 2.85]}, "next_atom_beyond_those_A": 4.03, "Voronoi_volume_A3": 13.1, "from_the_nearest_Ni_site_A": 0.02, "Bader_charge_e": 1.56}, "emptiest_Ni_site_before_it_was_emptied": {"neighbours_A": {"Al": [2.48, 2.48, 2.48, 2.48, 2.48, 2.48, 2.48, 2.48], "Ni": [2.86, 2.86, 2.86, 2.86, 2.86, 2.86]}, "next_atom_beyond_those_A": 4.05, "Voronoi_volume_A3": 11.7}, "nearest_atom_to_that_site_now_A": 2.34, "Mg_to_that_A": 4.03, "over_the_lowest_form_eV": {"r²SCAN": 0.0}}, {"form": "B", "Mg": {"neighbours_A": {"Al": [2.6, 2.6, 2.6, 2.62, 2.62, 2.63, 2.65, 2.68], "Ni": [2.8, 2.8, 2.8, 2.86, 2.86, 2.87]}, "next_atom_beyond_those_A": 4.02, "Voronoi_volume_A3": 13.1, "from_the_nearest_Ni_site_A": 0.06, "Bader_charge_e": 1.56}, "emptiest_Ni_site_before_it_was_emptied": {"neighbours_A": {"Al": [2.48, 2.48, 2.48, 2.48, 2.48, 2.48, 2.48, 2.48], "Ni": [2.86, 2.86, 2.86, 2.86, 2.86, 2.86]}, "next_atom_beyond_those_A": 4.05, "Voronoi_volume_A3": 11.7}, "nearest_atom_to_that_site_now_A": 2.22, "Mg_to_that_A": 4.9, "over_the_lowest_form_eV": {"r²SCAN": 0.05}}, {"form": "C", "Mg": {"neighbours_A": {"Al": [2.6, 2.6, 2.6, 2.6, 2.64, 2.64, 2.64, 2.64], "Ni": [2.78, 2.8, 2.8, 2.8, 2.8]}, "next_atom_beyond_those_A": 4.03, "Voronoi_volume_A3": 13.3, "from_the_nearest_Ni_site_A": 0.06, "Bader_charge_e": 1.54}, "emptiest_Ni_site_before_it_was_emptied": {"neighbours_A": {"Al": [2.48, 2.48, 2.48, 2.48, 2.48, 2.48, 2.48, 2.48], "Ni": [2.86, 2.86, 2.86, 2.86, 2.86, 2.86]}, "next_atom_beyond_those_A": 4.05, "Voronoi_volume_A3": 11.7}, "nearest_atom_to_that_site_now_A": 2.44, "Mg_to_that_A": 2.92, "over_the_lowest_form_eV": {"r²SCAN": 0.41}}], "main_hops": [{"hop": 1, "between_forms": ["C", "C"], "atoms_that_move_A": [["Mg", 2.98]], "Mg_at_the_top": {"neighbours_A": {"Al": [2.46, 2.46, 2.46, 2.46]}, "next_atom_beyond_those_A": 3.14, "Voronoi_volume_A3": 17.0}, "top_over_its_two_ends_eV": {"r²SCAN": [1.72, 1.72]}, "top_over_the_lowest_form_eV": {"r²SCAN": 2.13}}, {"hop": 2, "between_forms": ["A", "C"], "atoms_that_move_A": [["Ni", 2.96]], "Ni_at_the_top": {"neighbours_A": {"Al": [2.2, 2.2, 2.34, 2.34]}, "next_atom_beyond_those_A": 2.85, "Voronoi_volume_A3": 15.3}, "top_over_its_two_ends_eV": {"r²SCAN": [2.84, 2.43]}, "top_over_the_lowest_form_eV": {"r²SCAN": 2.84}}], "lowest_route_in_any_direction": {"hops_in_a_repeat": 5, "repeat_A": 2.86, "highest_hop": 2, "migration_barrier_eV": {"r²SCAN": 2.84, "PBEsol": 2.68, "RPBE": 2.42}}}], "at_the_boundary": [{"defect": "Mg in place of Ni, with one Ni vacancy", "searched": {"PET-MAD": {"starts": 76, "forms": 67, "paths": 635}, "r²SCAN": {"forms": 19, "paths": 14, "further_tops_looked_at": 3}}, "forms": [{"form": "A", "Mg": {"height_A": 0.52, "neighbours_A": {"Al": [2.59, 2.59, 2.62, 2.76, 2.85, 2.85, 2.91, 3.14, 3.16], "Ni": [2.59, 2.6]}, "next_atom_beyond_those_A": 3.24, "Voronoi_volume_A3": 15.9, "from_the_nearest_Ni_site_A": 0.75}, "emptiest_Ni_site_before_it_was_emptied": {"height_A": 1.26, "neighbours_A": {"Al": [2.45, 2.45, 2.45, 2.46, 2.51, 2.54, 2.54], "Ni": [2.52, 2.82, 2.85, 2.85, 2.88, 2.88]}, "next_atom_beyond_those_A": 3.54, "Voronoi_volume_A3": 12.0}, "nearest_atom_to_that_site_now_A": 1.78, "Mg_to_that_A": 1.78, "over_the_lowest_form_eV": {"r²SCAN": 0.0}}, {"form": "B", "Mg": {"height_A": 1.06, "neighbours_A": {"Ni": [2.43, 2.71, 2.71, 2.92, 2.96, 2.97], "Al": [2.59, 2.64, 2.64, 2.66, 2.66, 2.7, 2.74, 3.22]}, "next_atom_beyond_those_A": 3.55, "Voronoi_volume_A3": 13.5, "from_the_nearest_Ni_site_A": 0.24}, "emptiest_Ni_site_before_it_was_emptied": {"height_A": 2.35, "neighbours_A": {"Al": [2.43, 2.43, 2.47, 2.49, 2.49, 2.5, 2.5, 2.52], "Ni": [2.85, 2.85, 2.89, 2.89, 2.9, 2.9]}, "next_atom_beyond_those_A": 4.01, "Voronoi_volume_A3": 11.8}, "nearest_atom_to_that_site_now_A": 2.13, "Mg_to_that_A": 3.95, "over_the_lowest_form_eV": {"r²SCAN": 0.08}}, {"form": "C", "Mg": {"height_A": 0.02, "neighbours_A": {"Al": [2.53, 2.64, 2.66, 2.67, 2.72, 2.72, 2.73, 2.73], "Ni": [2.76, 2.76, 2.79, 2.79, 2.89, 2.91]}, "next_atom_beyond_those_A": 3.98, "Voronoi_volume_A3": 13.6, "from_the_nearest_Ni_site_A": 0.11}, "emptiest_Ni_site_before_it_was_emptied": {"height_A": 2.35, "neighbours_A": {"Al": [2.43, 2.43, 2.47, 2.49, 2.49, 2.5, 2.5, 2.52], "Ni": [2.85, 2.85, 2.89, 2.89, 2.9, 2.9]}, "next_atom_beyond_those_A": 4.01, "Voronoi_volume_A3": 11.8}, "nearest_atom_to_that_site_now_A": 2.31, "Mg_to_that_A": 3.94, "over_the_lowest_form_eV": {"r²SCAN": 0.3}}, {"form": "D", "Mg": {"height_A": 0.03, "neighbours_A": {"Al": [2.55, 2.63, 2.67, 2.68, 2.69, 2.7, 2.72, 2.72], "Ni": [2.73, 2.75, 2.77, 2.83, 2.91]}, "next_atom_beyond_those_A": 3.93, "Voronoi_volume_A3": 13.9, "from_the_nearest_Ni_site_A": 0.11}, "emptiest_Ni_site_before_it_was_emptied": {"height_A": 1.26, "neighbours_A": {"Al": [2.45, 2.45, 2.45, 2.46, 2.51, 2.54, 2.54], "Ni": [2.52, 2.82, 2.85, 2.85, 2.88, 2.88]}, "next_atom_beyond_those_A": 3.54, "Voronoi_volume_A3": 12.0}, "nearest_atom_to_that_site_now_A": 2.41, "Mg_to_that_A": 2.87, "over_the_lowest_form_eV": {"r²SCAN": 0.78}}, {"form": "E", "Mg": {"height_A": 1.04, "neighbours_A": {"Ni": [2.45, 2.69, 2.87, 2.93, 2.95], "Al": [2.6, 2.66, 2.66, 2.67, 2.67, 2.68, 2.76, 3.19]}, "next_atom_beyond_those_A": 3.58, "Voronoi_volume_A3": 14.3, "from_the_nearest_Ni_site_A": 0.26}, "emptiest_Ni_site_before_it_was_emptied": {"height_A": 0.0, "neighbours_A": {"Al": [2.48, 2.48, 2.52, 2.52, 2.55, 2.55, 2.55, 2.55], "Ni": [2.88, 2.88, 2.88, 2.88, 2.89, 2.89]}, "next_atom_beyond_those_A": 4.04, "Voronoi_volume_A3": 12.3}, "nearest_atom_to_that_site_now_A": 2.45, "Mg_to_that_A": 2.7, "over_the_lowest_form_eV": {"r²SCAN": 0.86}}, {"form": "F", "Mg": {"height_A": 0.04, "neighbours_A": {"Al": [2.56, 2.63, 2.64, 2.64, 2.64, 2.66, 2.72, 2.72], "Ni": [2.58, 2.67, 2.77, 2.83, 2.84]}, "next_atom_beyond_those_A": 3.83, "Voronoi_volume_A3": 13.2, "from_the_nearest_Ni_site_A": 0.15}, "antisites": ["Al on Ni, 4.0 Å from the empty site", "Ni on Al, 2.4 Å from the empty site"], "element_of_the_empty_site": "Ni", "emptiest_Ni_site_before_it_was_emptied": {"height_A": 1.26, "neighbours_A": {"Al": [2.45, 2.45, 2.45, 2.46, 2.51, 2.54, 2.54], "Ni": [2.52, 2.82, 2.85, 2.85, 2.88, 2.88]}, "next_atom_beyond_those_A": 3.54, "Voronoi_volume_A3": 12.0}, "nearest_atom_to_that_site_now_A": 0.26, "Mg_to_that_A": 2.87, "host_atoms_well_off_their_sites": 2, "over_the_lowest_form_eV": {"r²SCAN": 1.75}}, {"form": "G", "Mg": {"height_A": 2.32, "neighbours_A": {"Ni": [2.45, 2.77, 2.79, 2.84, 2.89, 2.97], "Al": [2.57, 2.58, 2.59, 2.62, 2.65, 2.67, 2.7]}, "next_atom_beyond_those_A": 3.74, "Voronoi_volume_A3": 13.5, "from_the_nearest_Ni_site_A": 0.12}, "antisites": ["Al on Ni, 2.9 Å from the empty site", "Ni on Al, 2.6 Å from the empty site"], "element_of_the_empty_site": "Ni", "emptiest_Ni_site_before_it_was_emptied": {"height_A": 0.0, "neighbours_A": {"Al": [2.48, 2.48, 2.52, 2.52, 2.55, 2.55, 2.55, 2.55], "Ni": [2.88, 2.88, 2.88, 2.88, 2.89, 2.89]}, "next_atom_beyond_those_A": 4.04, "Voronoi_volume_A3": 12.3}, "nearest_atom_to_that_site_now_A": 2.42, "Mg_to_that_A": 2.88, "host_atoms_well_off_their_sites": 2, "over_the_lowest_form_eV": {"r²SCAN": 2.26}}], "main_hops": [{"hop": 1, "between_forms": ["D", "E"], "atoms_that_move_A": [["Mg", 2.69]], "Mg_at_the_top": {"height_A": 0.57, "neighbours_A": {"Ni": [2.45], "Al": [2.48, 2.49, 2.49, 2.67]}, "next_atom_beyond_those_A": 3.07, "Voronoi_volume_A3": 16.8}, "top_over_its_two_ends_eV": {"r²SCAN": [1.13, 1.05]}, "top_over_the_lowest_form_eV": {"r²SCAN": 1.91}}, {"hop": 2, "between_forms": ["A", "E"], "atoms_that_move_A": [["Ni", 3.05]], "Ni_at_the_top": {"height_A": 0.66, "neighbours_A": {"Al": [2.23, 2.28, 2.41, 2.55], "Mg": [2.36]}, "next_atom_beyond_those_A": 3.08, "Voronoi_volume_A3": 15.3}, "top_over_its_two_ends_eV": {"r²SCAN": [2.76, 1.91]}, "top_over_the_lowest_form_eV": {"r²SCAN": 2.76}}, {"hop": 3, "between_forms": ["D", "C"], "atoms_that_move_A": [["Ni", 2.96]], "Ni_at_the_top": {"height_A": 1.44, "neighbours_A": {"Al": [2.18, 2.27, 2.28, 2.45]}, "next_atom_beyond_those_A": 2.75, "Voronoi_volume_A3": 15.1}, "top_over_its_two_ends_eV": {"r²SCAN": [2.07, 2.55]}, "top_over_the_lowest_form_eV": {"r²SCAN": 2.85}}, {"hop": 4, "between_forms": ["one that isn't listed", "G"], "atoms_that_move_A": [["Ni", 2.81], ["Mg", 1.99]], "Mg_at_the_top": {"height_A": 2.33, "neighbours_A": {"Ni": [2.4, 2.56, 2.73, 2.82, 2.86, 2.99], "Al": [2.59, 2.59, 2.59, 2.64, 2.64, 2.67, 2.69]}, "next_atom_beyond_those_A": 3.92, "Voronoi_volume_A3": 12.8}, "top_over_the_lowest_form_eV": {"r²SCAN": 3.2}}, {"hop": 5, "between_forms": ["F", "G"], "atoms_that_move_A": [["Mg", 2.99]], "Mg_at_the_top": {"height_A": 1.05, "neighbours_A": {"Ni": [2.33], "Al": [2.5, 2.51, 2.59, 2.83, 2.87]}, "next_atom_beyond_those_A": 3.08, "Voronoi_volume_A3": 17.1}, "top_over_its_two_ends_eV": {"r²SCAN": [1.53, 1.02]}, "top_over_the_lowest_form_eV": {"r²SCAN": 3.27}}], "lowest_route_along_[1-10]": {"hops_in_a_repeat": 6, "repeat_A": {"[1-10]": 4.05, "[11-1]": 0.0}, "highest_hop": 3, "migration_barrier_eV": {"r²SCAN": 2.85, "PBEsol": 2.74, "RPBE": 2.43}}, "lowest_route_along_[11-1]": {"hops_in_a_repeat": 10, "repeat_A": {"[1-10]": 0.0, "[11-1]": 4.96}, "highest_hop": 5, "migration_barrier_eV": {"r²SCAN": 3.27, "PBEsol": 3.09, "RPBE": 2.86}}}], "result": {"in the perfect crystal": {"migration_barrier_eV": {"r²SCAN": 2.84, "PBEsol": 2.68, "RPBE": 2.42}}, "along [1-10]": {"migration_barrier_eV": {"r²SCAN": 2.85, "PBEsol": 2.74, "RPBE": 2.43}}, "along [11-1]": {"migration_barrier_eV": {"r²SCAN": 3.27, "PBEsol": 3.09, "RPBE": 2.86}}, "segregation_energy_eV_negative_if_bound": {"r²SCAN": -0.6, "PBEsol": -0.63, "RPBE": -0.58}, "easiest_top_over_the_lowest_state_in_the_perfect_crystal_eV": {"r²SCAN": 2.25, "PBEsol": 2.1, "RPBE": 1.86}, "easiest_direction_less_the_perfect_crystal_eV": {"r²SCAN": 0.01, "PBEsol": 0.05, "RPBE": 0.02}, "agreement": "In r²SCAN, PBEsol and RPBE the difference is within 0.05 eV of zero.", "with_the_segregation_energy_counted": {"about": "That difference plus the segregation energy is the change in the activation energy of the flux that this defect carries, while it's dilute and in equilibrium with the perfect crystal. A strongly bound one soon fills its sites, and then gains less. Another defect may carry more.", "easiest_direction_less_the_perfect_crystal_eV": {"r²SCAN": -0.59, "PBEsol": -0.58, "RPBE": -0.56}, "agreement": "The methods agree on the sign. In r²SCAN, PBEsol and RPBE that flux has a lower activation energy along the boundary. They span 0.03 eV, or 5% of the largest."}, "log10_rates": {"about": "The common logarithm of (kT/h) exp(−E/kT), per second, with that migration barrier as E. The prefactor is assumed, and entropies and correlation are left out, so it may be off by a few powers of ten. It's for a defect that is already there.", "at_100_C": {"easiest direction": {"r²SCAN": -25.6, "PBEsol": -24.1, "RPBE": -19.9, "spread": 5.7}, "perfect crystal": {"r²SCAN": -25.5, "PBEsol": -23.3, "RPBE": -19.8, "spread": 5.7}}, "at_400_C": {"easiest direction": {"r²SCAN": -8.2, "PBEsol": -7.4, "RPBE": -5.0, "spread": 3.2}, "perfect crystal": {"r²SCAN": -8.1, "PBEsol": -6.9, "RPBE": -5.0, "spread": 3.1}}}}, "structures": {"of": "Mg in place of Ni, with one Ni vacancy, at the boundary, relaxed in r²SCAN", "cell_A": [[8.0999, 4.9602, 0.0], [-8.0999, 4.9602, 0.0], [0.0, 0.0, 25.9508]], "boundary_at_z_A": 12.98, "symbols": "Al Al Al Al Al Al Al Al Al Al Al Al Ni Ni Ni Ni Ni Ni Ni Ni Ni Ni Ni Ni Al Al Al Al Al Al Al Al Al Al Al Al Al Al Al Al Al Al Al Al Al Al Al Al Al Al Al Al Al Al Al Al Al Al Al Al Al Al Al Al Al Al Al Al Al Al Al Al Al Al Al Al Al Al Al Al Al Al Al Al Al Al Al Al Al Al Al Al Al Al Al Al Al Al Al Al Ni Ni Ni Ni Ni Ni Ni Ni Ni Ni Ni Ni Ni Ni Ni Ni Ni Ni Ni Ni Ni Ni Ni Ni Ni Ni Ni Ni Ni Ni Ni Ni Ni Ni Ni Ni Ni Ni Ni Ni Ni Ni Ni Ni Ni Ni Ni Ni Ni Ni Ni Ni Ni Ni Ni Ni Ni Ni Ni Ni Ni Ni Ni Ni Ni Ni Ni Ni Ni Ni Ni Ni Ni Ni Mg", "lowest_form_A": [[-1.01, 5.8, 0.0], [-3.04, 7.44, 1.31], [-3.04, 7.44, 24.64], [3.04, 0.83, 0.0], [1.01, 2.48, 1.31], [1.01, 2.48, 24.64], [3.04, 5.8, 0.0], [1.01, 7.44, 1.31], [1.01, 7.44, 24.64], [7.09, 5.8, 0.0], [5.06, 7.44, 1.31], [5.06, 7.44, 24.64], [-1.01, 8.28, 0.0], [-3.04, 9.89, 1.26], [-3.04, 9.89, 24.69], [3.04, 3.32, 0.0], [1.01, 4.93, 1.26], [1.01, 4.93, 24.69], [3.04, 8.28, 0.0], [1.01, 9.89, 1.26], [1.01, 9.89, 24.69], [7.09, 8.28, 0.0], [5.06, 9.89, 1.26], [5.06, 9.89, 24.69], [-1.01, 9.1, 2.38], [-3.04, 5.79, 3.56], [-1.01, 7.46, 4.72], [-3.04, 9.12, 5.9], [-1.01, 5.8, 7.07], [-3.04, 7.46, 8.24], [-1.01, 9.14, 9.39], [-3.04, 5.81, 10.59], [-1.01, 7.59, 11.64], [-3.05, 9.08, 12.97], [-1.01, 7.39, 14.25], [-2.99, 5.72, 15.31], [-1.01, 9.08, 16.52], [-3.04, 7.41, 17.7], [-1.01, 5.76, 18.88], [-3.04, 9.08, 20.04], [-1.01, 7.43, 21.22], [-3.04, 5.78, 22.39], [-1.01, 9.09, 23.56], [3.04, 4.14, 2.38], [1.01, 0.83, 3.56], [3.04, 2.5, 4.72], [1.01, 4.16, 5.92], [3.04, 0.84, 7.06], [1.01, 2.5, 8.25], [3.04, 4.15, 9.4], [1.01, 0.85, 10.58], [3.05, 2.49, 11.65], [1.28, 4.04, 13.03], [3.06, 2.42, 14.3], [0.99, 0.79, 15.37], [3.06, 4.09, 16.55], [1.02, 2.45, 17.72], [3.04, 0.79, 18.89], [1.01, 4.12, 20.03], [3.04, 2.47, 21.23], [1.01, 0.82, 22.39], [3.04, 4.13, 23.57], [3.04, 9.1, 2.38], [1.01, 5.79, 3.56], [3.04, 7.46, 4.72], [1.01, 9.12, 5.9], [3.03, 5.8, 7.06], [1.01, 7.46, 8.24], [3.04, 9.11, 9.4], [1.02, 5.82, 10.58], [3.03, 7.45, 11.65], [1.02, 9.08, 12.97], [3.01, 7.38, 14.3], [0.96, 5.72, 15.3], [3.02, 9.05, 16.55], [1.01, 7.41, 17.7], [3.03, 5.75, 18.89], [1.01, 9.08, 20.04], [3.03, 7.43, 21.23], [1.01, 5.78, 22.39], [3.04, 9.09, 23.57], [7.09, 9.1, 2.38], [5.06, 5.79, 3.56], [7.09, 7.46, 4.73], [5.07, 9.12, 5.92], [7.09, 5.81, 7.06], [5.06, 7.46, 8.25], [7.09, 9.14, 9.45], [5.07, 5.81, 10.58], [7.08, 7.41, 11.67], [4.8, 9.0, 13.03], [7.08, 7.48, 14.27], [5.08, 5.75, 15.37], [7.09, 9.09, 16.5], [5.06, 7.41, 17.72], [7.09, 5.76, 18.88], [5.06, 9.09, 20.03], [7.09, 7.43, 21.22], [5.06, 5.78, 22.39], [7.09, 9.09, 23.56], [-1.01, 6.61, 2.35], [-3.04, 8.29, 3.58], [-1.01, 4.98, 4.73], [-3.04, 6.64, 5.88], [-1.01, 8.28, 7.08], [-3.04, 9.94, 8.23], [-1.01, 6.64, 9.39], [-3.04, 8.3, 10.6], [-3.08, 6.59, 12.96], [-3.02, 8.22, 15.32], [-1.01, 6.6, 16.56], [-3.03, 9.88, 17.72], [-1.01, 8.23, 18.85], [-3.04, 6.61, 20.06], [-1.01, 4.96, 21.21], [-3.04, 8.28, 22.37], [-1.01, 6.6, 23.6], [3.04, 1.65, 2.35], [1.01, 3.33, 3.58], [3.04, 0.02, 4.73], [1.01, 1.69, 5.88], [3.03, 3.31, 7.08], [1.0, 4.98, 8.26], [3.03, 1.66, 9.38], [1.01, 3.34, 10.63], [3.01, 0.06, 11.69], [1.0, 1.63, 12.98], [2.99, 0.0, 14.29], [1.04, 3.25, 15.38], [3.04, 1.59, 16.56], [1.01, 4.93, 17.66], [3.04, 3.26, 18.87], [1.01, 1.65, 20.07], [3.04, -0.01, 21.22], [1.01, 3.32, 22.36], [3.04, 1.64, 23.6], [3.04, 6.61, 2.35], [1.01, 8.29, 3.58], [3.03, 4.98, 4.73], [1.01, 6.64, 5.88], [3.04, 8.27, 7.08], [1.02, 9.94, 8.23], [3.04, 6.62, 9.38], [1.02, 8.3, 10.6], [3.07, 5.02, 11.69], [1.05, 6.59, 12.96], [3.09, 4.96, 14.29], [0.99, 8.22, 15.32], [3.04, 6.55, 16.56], [1.0, 9.88, 17.72], [3.03, 8.22, 18.87], [1.01, 6.61, 20.06], [3.03, 4.95, 21.22], [1.01, 8.28, 22.37], [3.04, 6.6, 23.6], [7.09, 6.61, 2.36], [5.06, 8.29, 3.58], [7.09, 4.98, 4.74], [5.06, 6.65, 5.88], [7.09, 8.28, 7.1], [5.07, 9.94, 8.26], [7.09, 6.64, 9.39], [5.06, 8.3, 10.63], [7.09, 5.03, 11.71], [5.07, 6.59, 12.98], [7.09, 4.99, 14.21], [5.03, 8.21, 15.38], [7.09, 6.6, 16.54], [5.06, 9.89, 17.67], [7.09, 8.23, 18.85], [5.06, 6.61, 20.07], [7.09, 4.95, 21.21], [5.06, 8.28, 22.36], [7.09, 6.6, 23.6], [-1.01, 5.1, 12.46]], "top_of_the_easiest_route_A": [[-1.01, 5.8, 0.0], [-3.04, 7.44, 1.31], [-3.04, 7.44, 24.64], [3.04, 0.83, 0.0], [1.01, 2.48, 1.31], [1.01, 2.48, 24.64], [3.04, 5.8, 0.0], [1.01, 7.44, 1.31], [1.01, 7.44, 24.64], [7.09, 5.8, 0.0], [5.06, 7.44, 1.31], [5.06, 7.44, 24.64], [-1.01, 8.28, 0.0], [-3.04, 9.89, 1.26], [-3.04, 9.89, 24.69], [3.04, 3.32, 0.0], [1.01, 4.93, 1.26], [1.01, 4.93, 24.69], [3.04, 8.28, 0.0], [1.01, 9.89, 1.26], [1.01, 9.89, 24.69], [7.09, 8.28, 0.0], [5.06, 9.89, 1.26], [5.06, 9.89, 24.69], [-1.01, 9.1, 2.38], [-3.03, 5.8, 3.54], [-0.99, 7.46, 4.71], [-3.02, 9.13, 5.9], [-0.98, 5.82, 7.02], [-3.02, 7.52, 8.19], [-0.97, 9.11, 9.38], [-3.04, 5.88, 10.3], [-0.87, 7.43, 11.6], [-3.04, 9.16, 12.98], [-0.94, 7.52, 14.28], [-3.07, 5.76, 15.52], [-1.04, 9.13, 16.54], [-3.06, 7.44, 17.72], [-1.02, 5.8, 18.9], [-3.06, 9.1, 20.06], [-1.02, 7.45, 21.23], [-3.04, 5.79, 22.4], [-1.02, 9.1, 23.57], [3.04, 4.14, 2.38], [1.02, 0.84, 3.55], [3.04, 2.51, 4.71], [1.02, 4.17, 5.9], [3.04, 0.87, 7.02], [1.02, 2.51, 8.2], [3.07, 4.17, 9.39], [1.07, 0.8, 10.58], [2.97, 2.59, 11.62], [0.95, 4.17, 12.93], [2.95, 2.53, 14.33], [0.95, 0.88, 15.4], [3.01, 4.14, 16.55], [0.98, 2.51, 17.71], [3.01, 0.83, 18.92], [1.0, 4.16, 20.05], [3.02, 2.49, 21.23], [1.0, 0.83, 22.4], [3.03, 4.13, 23.58], [3.04, 9.1, 2.37], [1.03, 5.8, 3.55], [3.05, 7.47, 4.71], [1.04, 9.13, 5.89], [3.05, 5.81, 7.05], [1.06, 7.48, 8.22], [3.11, 9.12, 9.4], [1.02, 5.79, 10.58], [3.21, 7.53, 11.64], [1.08, 9.12, 12.97], [2.97, 7.39, 14.34], [0.97, 5.81, 15.35], [3.0, 9.1, 16.61], [0.99, 7.46, 17.72], [3.02, 5.78, 18.92], [0.99, 9.12, 20.06], [3.02, 7.44, 21.26], [1.01, 5.79, 22.4], [3.03, 9.1, 23.58], [7.09, 9.1, 2.37], [5.07, 5.79, 3.55], [7.09, 7.46, 4.71], [5.08, 9.11, 5.84], [7.11, 5.81, 7.03], [5.09, 7.49, 8.26], [7.07, 9.12, 9.39], [5.1, 5.82, 10.57], [7.2, 7.28, 11.66], [4.8, 8.91, 13.41], [7.04, 7.5, 14.28], [5.04, 5.77, 15.38], [7.07, 9.13, 16.56], [5.04, 7.41, 17.82], [7.06, 5.8, 18.91], [5.05, 9.1, 20.09], [7.08, 7.45, 21.25], [5.05, 5.78, 22.41], [7.09, 9.1, 23.58], [-1.01, 6.61, 2.35], [-3.03, 8.29, 3.58], [-1.0, 4.98, 4.7], [-3.02, 6.65, 5.85], [-0.98, 8.29, 7.06], [-3.0, 9.99, 8.24], [-0.95, 6.65, 9.3], [-2.98, 8.28, 10.66], [-1.07, 5.03, 14.17], [-3.05, 8.25, 15.3], [-1.02, 6.65, 16.56], [-3.06, 9.91, 17.73], [-1.03, 8.28, 18.87], [-3.05, 6.62, 20.08], [-1.02, 4.98, 21.23], [-3.05, 8.28, 22.38], [-1.01, 6.61, 23.6], [3.04, 1.65, 2.34], [1.02, 3.34, 3.57], [3.04, 0.03, 4.7], [1.01, 1.7, 5.85], [3.04, 3.34, 7.07], [1.02, 5.0, 8.25], [3.02, 1.69, 9.34], [1.0, 3.32, 10.55], [3.16, 0.1, 11.72], [1.05, 1.66, 12.98], [2.95, 0.1, 14.35], [0.94, 3.37, 15.32], [3.0, 1.65, 16.6], [1.0, 4.99, 17.71], [3.02, 3.29, 18.86], [0.99, 1.69, 20.08], [3.02, 0.01, 21.24], [1.01, 3.33, 22.37], [3.03, 1.64, 23.6], [3.04, 6.61, 2.35], [1.03, 8.3, 3.57], [3.05, 4.99, 4.73], [1.04, 6.66, 5.86], [3.08, 8.3, 7.09], [1.05, 9.95, 8.21], [3.05, 6.62, 9.38], [1.13, 8.26, 10.62], [3.04, 5.08, 11.7], [1.06, 6.62, 12.96], [3.01, 4.98, 14.24], [1.01, 8.33, 15.36], [3.02, 6.58, 16.61], [0.97, 9.95, 17.74], [3.01, 8.26, 18.92], [1.0, 6.65, 20.08], [3.03, 4.97, 21.24], [1.0, 8.29, 22.38], [3.03, 6.6, 23.61], [7.09, 6.61, 2.35], [5.07, 8.29, 3.56], [7.1, 4.98, 4.72], [5.07, 6.64, 5.86], [7.09, 8.28, 7.08], [5.08, 9.96, 8.07], [7.14, 6.59, 9.34], [5.89, 9.14, 11.54], [7.12, 4.93, 11.69], [5.11, 6.6, 12.96], [7.08, 5.06, 14.22], [5.02, 8.2, 15.59], [7.04, 6.63, 16.57], [5.05, 9.9, 17.8], [7.08, 8.28, 18.9], [5.04, 6.62, 20.12], [7.07, 4.98, 21.23], [5.06, 8.28, 22.39], [7.08, 6.61, 23.61], [-3.02, 6.42, 12.91]]}, "notes_on_the_results": {"doubts": ["For Mg in place of Ni, with one Ni vacancy, at the boundary: in this narrow cell it can travel through its periodic image, by a closed row of displaced atoms or by leaving a part of itself behind, which is no lone defect's route. Such forms, and the hops whose proposed paths do so, were set aside. ", "For Mg in place of Ni, with one Ni vacancy, at the boundary: its route along [11-1] passes a form with an atom on another element's site, and such routes weren't sought systematically."]}, "run_times": ["search for forms and paths on the learned potential PET-MAD, 2 runs (175 atoms): 2,209 to 4,172 s each on 16 vCPUs (AMD EPYC, Intel Xeon).", "r²SCAN relaxations of forms, paths and saddles in the DFT code, 12 runs (175 atoms): 22 to 221 s each on one H100.", "force constants on the learned potential PET-MAD, from which DFT's optimiser starts, 10 runs (175 atoms): 79 to 201 s each on 8 vCPUs (AMD EPYC, Intel Xeon).", "search for forms and paths on the learned potential PET-MAD, 12 runs (127 to 175 atoms): 3 to 880 s each on 8 vCPUs (AMD EPYC, Intel Xeon).", "r²SCAN single point, with a search for lower electronic states, in the DFT code, 17 runs (127 to 175 atoms): 32 to 61 s each on one H100.", "PBEsol stresses of the perfect crystal, for its lattice, in the DFT code (2 atoms): 5 s on 16 vCPUs (AMD EPYC).", "PBEsol single point, with a search for lower electronic states, in the DFT code, 6 runs (127 to 175 atoms): 18 to 29 s each on one H100.", "RPBE stresses of the perfect crystal, for its lattice, in the DFT code (2 atoms): 7 s on 16 vCPUs (AMD EPYC).", "RPBE single point, with a search for lower electronic states, in the DFT code, 7 runs (127 to 175 atoms): 18 to 29 s each on one H100.", "r²SCAN single point, with a search for lower electronic states, in the DFT code, 2 runs (128 to 176 atoms): 32 to 45 s each on one H200.", "PBEsol single point, with a search for lower electronic states, in the DFT code, 2 runs (128 to 176 atoms): 20 to 24 s each on one H200.", "RPBE single point, with a search for lower electronic states, in the DFT code (176 atoms): 21 s on one H200.", "r²SCAN relaxations of forms, paths and saddles in the DFT code, 5 runs (127 atoms): 171 to 523 s each on 8 vCPUs (AMD EPYC 9755, Intel Xeon 6975P-C)."]}